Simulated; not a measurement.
{"formula": "Rb2SmErS4", "space_group": "P2/m", "property": "band gap", "method": {"name": "HSE06, without phonons or spin–orbit coupling", "program": "our DFT code", "known_error": "In our tests on six semiconductors with 4f electrons in the core, HSE06's gap was narrower than the measured one, mostly an edge of absorption, by 0.35 eV on average and by up to 0.6."}, "notes": ["Real 4f levels can lie within the gap, and absorb light below it.", "Coordinates of k are in the reciprocal axes of the conventional cell.", "The remaining notes are on the crystal's structure and ground state.", "Sm and Er are calculated as trivalent, with their 4f electrons held in the core, so those moments and levels are left out. Their PAW files are pslibrary's, regenerated with an added f projector that was set by agreement with VASP.", "Sm's empty 4f level may really lie below the conduction band, and narrow the gap."], "structure": {"cell": {"a": 7.043, "b": 4.064, "c": 7.968, "beta": 107.12}, "sites": [["Rb", "1a", 0, 0, 0], ["Rb", "1e", 0.5, 0.5, 0], ["Sm", "1f", 0, 0.5, 0.5], ["Er", "1g", 0.5, 0, 0.5], ["S", "2m", 0.2392, 0, 0.6962], ["S", "2n", 0.2757, 0.5, 0.3067]], "relaxed_in": "r²SCAN+rVV10", "starting_structure": "a calculated one from the Alexandria database"}, "values": {"band_gap_eV": 3.15, "gap_type": "direct", "valence_top_at": "Γ", "conduction_bottom_at": "Γ", "least_direct_gap_eV": 3.15}, "ground_state": {"method": "r²SCAN+rVV10", "program": "our DFT code", "energy_above_hull_meV_per_atom": 4, "band_gap_eV": 2.56, "magnetic_order_without_4f_moments": "none"}, "notes_on_the_results": {"notes": ["The conduction bands are as low at the zone-boundary point k = (0.5, 0.5, −0.5), to within 0.01 eV."]}, "run_times": {"this_property": ["Our DFT code, HSE06 single point with band energies (8 atoms, 50 k-points, bands at 5 k-points): 2.1 min on 16 vCPUs (Intel Xeon)."]}}